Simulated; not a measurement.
{"title": "On Co(0001) with an adatom, one Co atom takes 2 acac", "sort": "ligands on a metal's adatom", "process": "A model of a step in thermal atomic layer etching. Materials and reagents are varied systematically, so this pair needn't be a known or workable etch.", "surface": "Co(0001) with an adatom. The reacting atom is the added Co. It starts with 3 Co as neighbours.", "notation": "Each energy is that of its equation's right side less the left, so it's negative where energy is released. What isn't in square brackets is a gas. acac is acetylacetonate.", "series": [{"series": "On metals with an adatom, a metal atom takes 2 acac", "what_changes": "the surface", "here": "Co(0001) with an adatom"}, {"series": "On Co(0001) with an adatom, one Co atom takes 2 of an anionic ligand", "what_changes": "the ligand", "here": "acac"}, {"series": "On Co(0001) with an adatom, one Co atom takes one acac after another", "what_changes": "their number", "here": 2}], "method": {"slab": "The slab was cut from the crystal at r²SCAN+rVV10's lattice, with 3 atomic layers, of which the lowest is held at the bulk's places. One further atom sits where the crystal would go on. For this record DFT relaxed all but the 25 held atoms of the slab's 76 (Co₇₆), in a periodic cell of 12.32 by 12.32 Å at 60° (1.31 nm²) that is 25 Å high.", "dft": "Plane-wave PAW DFT in our DFT code, with a cutoff of 570 eV (around which the plane waves fade out), a 3×3 mesh of k-points centred on Γ, Gaussian smearing of 0.1 eV and a dipole correction. Each gas is one molecule in a box, at the same cutoff. Structures were converged on r²SCAN+rVV10's own forces, to 0.03 eV/Å unless a doubt says otherwise, by our optimiser, in which a learned potential only chooses the next point. Each energy is then a single point with a search for lower electronic states, magnetic ones included. That search keeps the metal's magnetic order.", "search": "Each changed surface was searched with the potential PET-MAD-S 1.6, learned from r²SCAN without spin, with D3(BJ) added, in 144 relaxations from random starts, short hot dynamics and ligands placed anew. The lowest forms were then annealed and ranked again by a second learned potential, for further starts. Only forms in which every ligand is whole and bonded to the reacting atom, and no other metal atom has moved by over 1.6 Å, were counted. Each ligand also had to be no more than 0.3 Å further from the adatom than from the terrace. Molecules' shapes and spins were searched with the learned potential OrbMol-v2. DFT relaxed the lowest one or few of each, and its own lowest is given. A lower form may exist.", "crystal": "The bulk crystal is Co in the space group P6_3/mmc, relaxed in r²SCAN+rVV10, with a 22×22×12 mesh of k-points."}, "known_errors": ["This sort of step hasn't been checked against measurements on surfaces.", "A search with twice the effort and another seed led DFT to a form of one of the changed surfaces over 0.1 eV lower in 11 of 46 repeated cases (by up to 1.33 eV). Those repeats were made without any deeper search. On halides, slabs with 1.5 to 2.1 times the atoms changed 12 cases' energies by 0.076 eV on average (2.1% of their mean size), and by at most 0.22. VASP, on the same structures and where it found the same total moments, changed 26 cases' energies by 0.035 eV on average (1.3% of their mean size), and by at most 0.18. A finer k-mesh changed 24 cases' energies by 0.007 eV on average (0.2% of their mean size), and by at most 0.08.", "Molecules and crystals passed our check of the changes between like cases, against measured or tabulated enthalpies, which include the vibrations that these energies lack. r²SCAN+rVV10's mean errors, with their shares of the enthalpies' mean size, were 0.17 eV (5%) for 19 sublimations of halides, 0.10 eV (9%) for 13 gaseous dimers and adducts, 0.31 eV (33%) for 9 gas reactions that each exchange two to four F for Cl (half of it from InF₃ alone) and 0.33 eV (35%) for 4 reactions that form gaseous acetylacetonates. In the first two groups its values mostly lie above the enthalpies. On r²SCAN+rVV10's structures the four shares were 4, 8, 50 and 52% in HSE06-D3(BJ); 11, 10, 39 and 46% in rev-vdW-DF2; 43, 42, 41 and 53% in RPBE; 4, 5, 35 and 24% in ωB97M-V.", "Energies are electronic ones, extrapolated to no smearing, with no zero-point, thermal or entropy terms and no spin–orbit coupling. They hold for this slab and coverage, and the slab's size wasn't varied for this case.", "These are differences between minima. No barrier was calculated, nor any decomposition of the ligands, and each gas is the one written molecule, though some would condense or form larger ones."], "doubts": ["Some of these results are doubtful; see the notes after them."], "values": [{"quantity": "energy to take up the last ligand from its acid", "definition": "[the surface with 1 acac on its Co atom] + Hacac → [the surface with 2 acac on its Co atom] + 0.5 H₂", "eV": {"r²SCAN+rVV10": -1.94, "rev-vdW-DF2": -1.35, "RPBE": 1.84}}, {"quantity": "energy for the atom to leave with its ligands", "definition": "[the surface with 2 acac on its Co atom] → [the surface without its Co atom] + Co(acac)₂", "eV": {"r²SCAN+rVV10": 3.36, "rev-vdW-DF2": 2.76, "RPBE": -1.31}, "agreement": "The 2 methods with dispersion agree on the sign, and span 0.60 eV, or 18% of r²SCAN+rVV10's value. RPBE, without dispersion, has the opposite sign to r²SCAN+rVV10."}, {"quantity": "energy of the whole removal from this site", "definition": "[the starting surface] + 2 Hacac → [the surface without its Co atom] + Co(acac)₂ + H₂", "eV": {"r²SCAN+rVV10": -0.52, "rev-vdW-DF2": 0.07, "RPBE": 0.0}, "agreement": "The 2 methods with dispersion disagree on the sign, and span 0.59 eV, or 113% of r²SCAN+rVV10's value."}, {"quantity": "energy of the whole removal from the bulk crystal", "definition": "[one Co atom's share of the bulk crystal] + 2 Hacac → Co(acac)₂ + H₂", "eV": {"r²SCAN+rVV10": 0.33, "rev-vdW-DF2": 1.15, "RPBE": 0.84}, "agreement": "The 2 methods with dispersion agree on the sign, and span 0.82 eV, at least twice the size of r²SCAN+rVV10's value. RPBE, without dispersion, has the same sign as r²SCAN+rVV10."}], "notes": ["In the search for the surface with 1 acac on its Co atom, the learned potential met a form 0.67 eV below its own lowest, in which a ligand broke up or bonded to another atom than a metal's, and which DFT didn't calculate. That form was passed over, so the state may be metastable.", "In the search for the surface with 2 acac on its Co atom, the learned potential met a form 0.92 eV below its own lowest, in which a ligand broke up or bonded to another atom than a metal's, and which DFT didn't calculate. That form was passed over, so the state may be metastable.", "In the surface with 2 acac on its Co atom one acac has a Bader charge of -1.4, so the surface has reduced it, and it's no longer a plain singly charged anion.", "For Co(acac)₂, a form whose total moment is 2 μB smaller lies only 0.16 eV higher in r²SCAN+rVV10. The other methods didn't calculate it."], "states": {"about": "All of these are r²SCAN+rVV10's, unless a key names another method. An atom's number is its place in the cell, and a bonded neighbour is any atom within about 1.3 times the sum of the covalent radii. Atoms' moments are Hirshfeld's. Where a molecule has no bound empty level, its LUMO is a state of its box. A d band's centre is taken from 10 eV below the Fermi level to 5 eV above. The dipole is the whole cell's, and is positive where its positive end is on top. Numbers differ from state to state. Positions are those of the reacting atom, its ligands and their bonded neighbours, or of the atoms around a vacancy, with the vacuum along +z.", "each": [{"state": "the starting surface", "formula": "Co₇₆", "bonded_neighbours_Å": {"Co76": "Co69 2.24, Co68 2.25, Co64 2.25"}, "bonds_that_tie_it_to_the_surface_Å": {"Co76": [2.24, 2.25, 2.25]}, "bader_charges_e": {"Co76": 0.11}, "moments_muB": {"cell": 134.24, "Co76": 2.3}, "work_function_eV": 4.73, "d_band_centres_from_the_fermi_level_eV": {"Co76": -2.08}, "cell's_moment_by_method_muB": {"r²SCAN+rVV10": 134.2, "rev-vdW-DF2": 128.9, "RPBE": 128.9}, "dipole_e_Å": 0.25, "positions_Å": "Co64 9.86 4.18 9.93; Co68 8.59 6.41 9.95; Co69 11.16 6.42 9.93; Co76 9.89 5.67 11.62"}, {"state": "the surface with 1 acac on its Co atom", "formula": "Co₇₆C₅H₇O₂", "other_starts_relaxed_by_dft_lie_higher_by_eV": [0.17, 0.18, 0.18], "bonded_neighbours_Å": {"Co76": "O83 1.89, O77 2.06, Co64 2.32, Co65 2.35, Co69 2.36"}, "bonds_that_tie_it_to_the_surface_Å": {"Co76": [2.32, 2.35, 2.36]}, "ligands'_bonds_to_metal_atoms_Å": ["acac: O77–Co70 2.06, O77–Co76 2.06, O83–Co76 1.89"], "rise_from_its_starting_place_Å": 0.09, "bader_charges_e": {"Co76": 0.63, "O77": -1.24, "O83": -1.21, "sum over the ligands": -0.68}, "moments_muB": {"cell": 134.03, "Co76": 2.29, "O77": 0.08, "O83": 0.08}, "work_function_eV": 3.95, "d_band_centres_from_the_fermi_level_eV": {"Co76": -2.13}, "dipole_e_Å": 0.81}, {"state": "the surface with 2 acac on its Co atom", "formula": "Co₇₆C₁₀H₁₄O₄", "other_starts_relaxed_by_dft_lie_higher_by_eV": [0.0, 0.08, 0.14, 0.41], "bonded_neighbours_Å": {"Co76": "O91 1.92, O77 1.92, O83 2.10, O97 2.11, Co69 2.32, Co64 2.38, Co65 2.74, Co68 2.78"}, "bonds_that_tie_it_to_the_surface_Å": {"Co76": [2.32, 2.38, 2.74, 2.78]}, "ligands'_bonds_to_metal_atoms_Å": ["acac: O77–Co65 2.08, O77–Co76 1.92, C78–Co70 2.04, C80–Co70 2.19, C81–Co74 2.02, O83–Co69 2.14, O83–Co73 2.09, O83–Co76 2.10", "acac: O91–Co68 2.04, O91–Co76 1.92, C92–Co63 2.04, C94–Co63 2.19, C95–Co59 2.02, O97–Co60 2.12, O97–Co64 2.13, O97–Co76 2.11"], "rise_from_its_starting_place_Å": 0.18, "bader_charges_e": {"Co76": 0.98, "O77": -1.17, "O83": -1.17, "O91": -1.17, "O97": -1.17, "sum over the ligands": -2.7}, "moments_muB": {"cell": 132.78, "Co76": 2.21, "O77": 0.03, "O83": 0.05, "O91": 0.04, "O97": 0.05}, "work_function_eV": 3.74, "d_band_centres_from_the_fermi_level_eV": {"Co76": -1.76}, "cell's_moment_by_method_muB": {"r²SCAN+rVV10": 132.8, "rev-vdW-DF2": 127.6, "RPBE": 127.9}, "dipole_e_Å": 0.96, "positions_Å": "Co59 8.55 2.13 10.13; Co60 11.11 2.17 10.08; Co63 7.31 4.17 10.06; Co64 9.93 4.21 9.81; Co65 12.44 4.36 10.14; Co68 8.53 6.30 10.08; Co69 11.02 6.45 9.80; Co70 13.63 6.48 10.02; Co73 9.81 8.51 10.08; Co74 12.43 8.58 10.03; Co76 10.52 5.39 11.80; O77 12.40 5.12 12.08; C78 13.38 6.05 12.00; C79 14.59 5.64 12.80; C80 13.13 7.49 11.90; C81 11.85 8.18 11.93; C82 11.66 9.30 12.92; O83 10.72 7.48 11.65; H84 15.44 6.32 12.64; H85 14.33 5.65 13.87; H86 14.89 4.62 12.54; H87 13.94 8.08 12.32; H88 12.55 9.93 12.97; H89 10.80 9.91 12.63; H90 11.47 8.88 13.91; O91 8.62 5.64 12.01; C92 7.64 4.70 12.00; C93 6.45 5.14 12.82; C94 7.90 3.27 11.96; C95 9.19 2.58 11.99; C96 9.39 1.48 13.00; O97 10.31 3.29 11.69; H98 6.74 5.17 13.88; H99 5.61 4.46 12.70; H100 6.14 6.15 12.53; H101 7.10 2.68 12.40; H102 8.51 0.84 13.05; H103 9.57 1.92 13.98; H104 10.25 0.87 12.72"}, {"state": "Hacac", "formula": "C₅H₈O₂", "bonded_neighbours_Å": {"H1": "O8 1.03"}, "bader_charges_e": {"H1": 0.65, "O8": -1.2}}, {"state": "H₂", "formula": "H₂", "bonded_neighbours_Å": {"H1": "H2 0.74"}, "bader_charges_e": {"H1": 0.0, "H2": 0.0}}, {"state": "the surface without its Co atom", "formula": "Co₇₅", "moments_muB": {"cell": 129.37}, "work_function_eV": 5.03, "dipole_e_Å": -0.01}, {"state": "Co(acac)₂", "formula": "CoC₁₀H₁₄O₄", "other_starts_relaxed_by_dft_lie_higher_by_eV": [0.16], "bonded_neighbours_Å": {"Co1": "O16 1.91, O22 1.91, O2 1.91, O8 1.91"}, "bader_charges_e": {"Co1": 1.4, "O2": -1.22, "O8": -1.22, "O16": -1.22, "O22": -1.22}, "moments_muB": {"molecule": 3.0, "Co1": 2.63}, "homo_lumo_gap_eV": {"r²SCAN+rVV10": 2.22}, "positions_Å": "Co1 9.95 10.79 11.21; O2 8.37 11.64 11.88; C3 8.34 12.24 13.01; C4 7.01 12.84 13.36; C5 9.41 12.37 13.90; C6 10.71 11.86 13.71; C7 11.75 12.09 14.76; O8 11.10 11.20 12.69; H9 7.02 13.34 14.32; H10 6.25 12.05 13.37; H11 6.72 13.55 12.58; H12 9.23 12.90 14.81; H13 11.37 12.65 15.61; H14 12.60 12.61 14.32; H15 12.12 11.12 15.11; O16 9.78 8.93 10.79; C17 10.05 8.46 9.63; C18 9.86 6.98 9.49; C19 10.50 9.21 8.53; C20 10.72 10.59 8.51; C21 11.20 11.24 7.24; O22 10.56 11.38 9.50; H23 10.10 6.62 8.49; H24 8.82 6.73 9.73; H25 10.49 6.46 10.22; H26 10.68 8.66 7.62; H27 12.15 11.74 7.44; H28 10.49 12.01 6.95; H29 11.33 10.53 6.43"}]}, "notes_on_the_results": {"doubts": ["In the surface with 2 acac on its Co atom the ligands come within 2.6 Å of their periodic images, so its energy is that of a crowded layer."]}, "run_times": ["r²SCAN+rVV10 relaxation in our DFT code, with the learned potential PET-OMat choosing the steps, 2 runs (75 to 76 atoms): 1,879 to 3,106 s each on 32 vCPUs (AMD EPYC, Intel Xeon).", "r²SCAN+rVV10 single point in our DFT code, with a search for lower electronic states, 12 runs (75 to 104 atoms): 562 to 1,967 s each on 32 vCPUs (AMD EPYC, Intel Xeon).", "rev-vdW-DF2 single point in our DFT code, with a search for lower electronic states, 4 runs (75 to 104 atoms): 205 to 453 s each on 32 vCPUs (AMD EPYC, Intel Xeon).", "RPBE single point in our DFT code, with a search for lower electronic states, 4 runs (75 to 104 atoms): 283 to 359 s each on 32 vCPUs (AMD EPYC, Intel Xeon).", "search for low forms with the learned potential PET-MAD and D3(BJ), 3 runs (75 to 104 atoms): 1,083 to 3,123 s each on 16 vCPUs (AMD EPYC).", "r²SCAN+rVV10 relaxation in our DFT code, with the learned potential PET-MAD choosing the steps, 10 runs (90 to 104 atoms): 1,496 to 3,363 s each on 32 vCPUs (AMD EPYC, Intel Xeon).", "anneals by molecular dynamics, and relaxations with a learned potential, and not DFT, 3 runs (75 to 104 atoms): 81 to 109 s each on one shared H100.", "search for a molecule's low forms with the learned potential OrbMol-v2, 3 runs (2 to 29 atoms): 16 to 918 s each on 8 vCPUs (AMD EPYC).", "r²SCAN+rVV10 relaxation of a molecule in our DFT code, with the learned potential OrbMol-v2 choosing the steps, 4 runs (2 to 29 atoms): 10 to 1,839 s each on 16 vCPUs (AMD EPYC).", "r²SCAN+rVV10 single point of a molecule in our DFT code, with a search for lower electronic states, 2 runs (2 to 15 atoms): 37 to 48 s each on 8 vCPUs (AMD EPYC).", "rev-vdW-DF2 single point of a molecule in our DFT code, with a search for lower electronic states, 2 runs (2 to 15 atoms): 16 to 30 s each on 8 vCPUs (AMD EPYC).", "RPBE single point of a molecule in our DFT code, with a search for lower electronic states, 2 runs (2 to 15 atoms): 8 to 18 s each on 8 vCPUs (AMD EPYC).", "r²SCAN+rVV10 single point of a molecule in our DFT code, with a search for lower electronic states, 2 runs (29 atoms): 130 to 264 s each on 16 vCPUs (AMD EPYC).", "rev-vdW-DF2 single point of a molecule in our DFT code, with a search for lower electronic states (29 atoms): 48 s on 16 vCPUs (AMD EPYC).", "RPBE single point of a molecule in our DFT code, with a search for lower electronic states (29 atoms): 35 s on 16 vCPUs (AMD EPYC).", "r²SCAN+rVV10 single point of the bulk crystal in our DFT code, with a search for lower electronic states (2 atoms): 6 s on 16 vCPUs (AMD EPYC).", "rev-vdW-DF2 single point of the bulk crystal in our DFT code, with a search for lower electronic states (2 atoms): 6 s on 16 vCPUs (AMD EPYC).", "RPBE single point of the bulk crystal in our DFT code, with a search for lower electronic states (2 atoms): 4 s on 16 vCPUs (AMD EPYC)."]}